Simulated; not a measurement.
{"formula": "Mg2CoWO6", "space_group": "R3", "property": "magnetic ground state among collinear orders", "method": {"name": "r²SCAN+U (U = 2.3 eV on Co and 3 eV on W)", "program": "dft", "known_error": "On oxides and halides with a U in our tests, it told rightly whether a magnet has a net moment or is an antiferromagnet in 158 of 184, missed measured ordered moments by 0.3 μB on average, and gave an order to 10 of 11 that really have none. Its competing phases and elements may have used one too. Put on one zero, their energies agreed within 0.13 meV per atom in nine of ten, but about one magnetic run in fifty ended in another state."}, "notes": ["The moments are spins alone, and a site's is that within a sphere whose radius is about 0.4 of its atom's shortest bond.", "A label such as O2 counts that element's sites, in the structure's order.", "The values with spin–orbit coupling rest on a further run, with no atom moved and the spins started along c. All the others leave it out.", "In our tests on oxides, the gap in r²SCAN with a U missed measured ones by 0.5 eV on average, and was about as often too wide as too narrow."], "caution": "Some of these results are doubtful; see the notes after them.", "values": {"magnetic_order": "antiferromagnetic", "kind_of_order_is_decided_in_this_method": true, "net_moment_μB_per_formula_unit": 0.0, "site_moments_μB": {"Co": [2.56, -2.56], "O2": [0.03, -0.03]}, "with_spin_orbit": {"sizes_of_spin_moments_μB": {"Co": 2.56}}, "without_it_on_the_same_k_points": {"sizes_of_spin_moments_μB": {"Co": 2.56}}, "list_of_orders": [{"order": "the ground state's order (spins opposed in none of the Co–Co pairs at 5.14 Å and all at 5.50 Å)", "energy_meV_per_magnetic_atom": -2.9}, {"order": "spins opposed in 2/3 of the Co–Co pairs at 5.14 Å and 1/3 at 5.50 Å", "energy_meV_per_magnetic_atom": -1.9}, {"order": "spins opposed in 2/3 of the Co–Co pairs at 5.14 Å and 2/3 at 5.50 Å", "energy_meV_per_magnetic_atom": -1.3}, {"order": "parallel spins", "energy_meV_per_magnetic_atom": 0}]}, "structure": {"cell": {"a": 5.14, "c": 13.889}, "sites": [["Mg", "3a", 0, 0, 0], ["Mg", "3a", 0, 0, 0.5012], ["Co", "3a", 0, 0, 0.2165], ["W", "3a", 0, 0, 0.7052], ["O", "9b", 0.0286, 0.6963, 0.7701], ["O", "9b", 0.0439, 0.3744, 0.2775]], "relaxed_in": "r²SCAN+U (U = 2.3 eV on Co and 3 eV on W)", "starting_structure": "a calculated one from the Alexandria database"}, "ground_state": {"method": "r²SCAN+U", "program": "dft", "energy_above_hull_meV_per_atom": 30}, "notes_on_the_results": {"notes": ["By their coarse meshes of k-points, the list's energies can be several meV off.", "Spins are parallel out to 5.14 Å, and opposed in all of the Co–Co pairs at 5.50 Å and in all at 7.53 Å. The spins form alternating (001) layers, 4.6 Å apart.", "This is the lowest state found from five collinear starts. The list's distances and energies, per Co, are from rougher runs with fewer k-points, on the structure relaxed from parallel spins. With the full k-points, and relaxed only where that promised a gain, this state lies 2.9 meV per Co below parallel spins. Relaxing this order promised next to no gain, so its structure is the one to which the parallel start relaxed. The list leaves out the state without moments, which lies at +2466.", "The electrons with a U may settle in several states, and this is the lowest that a search found in this cell."]}}